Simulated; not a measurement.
{"formula": "Yb4Mg3H14", "space_group": "P-62m", "property": "surface energy and band edges", "of": {"face": "(0 0 0 1)", "terminations": ["Yb2H3, with 3 H at 1.45 Å beneath it as cut", "3 H, with Yb at 0.12 Å beneath it as cut"]}, "method": {"name": "r²SCAN on a slab", "program": "dft"}, "notes": ["The cut breaks 27.8 Yb–H (2.25 to 2.40 Å) bonds per nm², for the two new faces together.", "The slab's two sides differ, so its energy and stress are their means, and any pair of numbers is in the order of the terminations.", "The slab is bare and stoichiometric. A learned potential (PET-OMat) chose its cut.", "The values leave out spin–orbit coupling.", "The remaining notes are on the crystal's structure and ground state.", "r²SCAN binds trivalent Yb too weakly, by about 0.6 eV for each Yb atom beyond its usual error, and divalent YbCl₂ by 0.4, in our tests against measurement.", "r²SCAN puts ytterbium's filled 4f states too high, so the real gap may be much wider than r²SCAN's.", "With spin–orbit coupling a gap in r²SCAN is usually too narrow, so it needn't be nearer the real one than the gap without."], "caution": "Some of these results are doubtful; see the notes after them.", "values": {"mean_surface_energy_J_per_m2": null, "ionisation_energy_eV": null, "electron_affinity_eV": null}, "structure": {"cell": {"a": 6.115, "c": 6.712}, "sites": [["Yb", "2c", "1/3", "2/3", 0], ["Yb", "2e", 0, 0, 0.2339], ["Mg", "3g", 0.4383, 0, 0.5], ["H", "2d", "1/3", "2/3", 0.5], ["H", "3f", 0.7367, 0, 0], ["H", "3g", 0.7739, 0, 0.5], ["H", "6i", 0.382, 0, 0.2163]], "relaxed_in": "r²SCAN", "starting_structure": "a calculated one from the Materials Project", "slab": {"atoms": 63, "thickness_A": 20.1, "surface_cell": {"a": 6.11, "b": 6.11, "gamma": 120.0}}}, "ground_state": {"method": "r²SCAN", "program": "dft", "energy_above_hull_meV_per_atom": 14, "magnetic_order": "none"}, "notes_on_the_results": {"notes": ["As cut, the slab has an electric field inside, from a polar cut or from charge that passes between its sides, and it wasn't relaxed. Another termination of this face needn't have one. Such a field tilts a slab's levels, and makes its energy depend on its thickness. So its figures are unreliable, and none is given as a value."], "on_the_method": {"known_error": "None applies, since it gives no value."}}, "run_times": {"this_property": ["The learned potential PET-OMat, first guess at the structure, which DFT may not use (21 atoms): 7 s on 4 vCPUs (Intel Xeon).", "The learned potential PET-OMat, screening and relaxations of candidate slabs, 4 runs (at most 128 atoms): from 2.7 min (1 face) to 20 min (12 faces) on 16 vCPUs, summing to 37 min.", "r²SCAN single point, 35 runs: from 12 s (21 atoms, 810 k-points) to 12 min (210 atoms, 30 k-points, cell with vacuum) on 16 vCPUs (AMD EPYC), summing to 1.8 h.", "r²SCAN single point, 4 runs (21 atoms): from 16 s (150 k-points) to 58 s (180 k-points) on 4 vCPUs (AMD EPYC), summing to 2.5 min.", "r²SCAN relaxation in a fixed cell, 14 runs (cell with vacuum): from 52 s (63 atoms, 24 k-points, 2 steps) to 9.6 min (168 atoms, 18 k-points, 9 steps) on 16 vCPUs (AMD EPYC), summing to 55 min.", "r²SCAN single point with band energies, 3 runs (bands at 17 k-points, cell with vacuum): from 5.4 min (126 atoms, 45 k-points) to 11 min (168 atoms, 36 k-points) on 16 vCPUs (AMD EPYC), summing to 26 min.", "r²SCAN single point with band energies, 2 runs (21 atoms, bands at 1 k-point): 9 s (100 k-points) and 13 s (5×5×5 k-mesh) on 4 vCPUs (AMD EPYC).", "HSE06 single point with band energies (21 atoms, 100 k-points, bands at 5 k-points): 2.2 min on 16 vCPUs (AMD EPYC).", "HSE06 single point, with its SCF unconverged, 4 runs (105 atoms, 8 k-points, cell with vacuum): 33 to 45 min each on 32 vCPUs (AMD EPYC), summing to 2.6 h.", "Together these used 144 vCPU-hours.", "These runs were for 8 cuts of its faces together."]}}